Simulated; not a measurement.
{"formula": "CuMoO4", "space_group": "P-1", "property": "band gap and magnetic moments under pressure", "method": {"name": "r²SCAN, from cells of slightly less and more volume with the shape and atoms relaxed, at 0 K", "program": "dft", "known_error": "In our tests of r²SCAN on nine mostly stiff crystals without moments, the gap's dE/d ln V was on average 1.0 eV from the measured one and its dE/dP 7 meV per GPa, though a soft crystal's error per GPa can be many times that, and those tests say nothing of a magnet's slopes."}, "notes": ["The remaining notes are on the crystal's structure and ground state.", "r²SCAN can choose the wrong magnetic order, or give one to a crystal that really has none."], "caution": "Some of these results are doubtful; see the notes after them.", "structure": {"cell": {"a": 6.758, "b": 8.354, "c": 9.966, "alpha": 97.27, "beta": 106.67, "gamma": 100.89}, "sites": [["Cu", "2i", 0.0387, 0.117, 0.2624], ["Cu", "2i", 0.2481, 0.699, 0.9073], ["Cu", "2i", 0.453, 0.2942, 0.5102], ["Mo", "2i", 0.007, 0.727, 0.3949], ["Mo", "2i", 0.3017, 0.4191, 0.1542], ["Mo", "2i", 0.4921, 0.9629, 0.7506], ["O", "2i", -0.0009, 0.091, 0.6789], ["O", "2i", 0.0494, 0.2772, 0.1343], ["O", "2i", 0.0845, 0.444, 0.7418], ["O", "2i", 0.1563, 0.2892, 0.4911], ["O", "2i", 0.2459, 0.8559, 0.7779], ["O", "2i", 0.2452, 0.5667, 0.0503], ["O", "2i", 0.2745, 0.7359, 0.4997], ["O", "2i", 0.3425, 0.162, 0.3162], ["O", "2i", 0.3426, 0.9265, 0.0869], ["O", "2i", 0.4346, 0.1052, 0.6448], ["O", "2i", 0.4325, 0.5203, 0.3327], ["O", "2i", 0.4669, 0.3095, 0.0911]], "relaxed_in": "r²SCAN", "starting_structure": "a calculated one from the Materials Project"}, "values": {"gap_slope_with_pressure_meV_per_GPa": null, "gap_slope_with_log_volume_eV": null, "least_direct_gap_slope_with_log_volume_eV": 3.98, "log_moment_slope_with_log_volume": 0.08, "hydrostatic_bulk_modulus_GPa": 47.7}, "measured": ["Measured on CuMoO4 (α, P-1): bulk modulus 62 GPa (powder, third-order Birch-Murnaghan fit, B0' = 5.1, high-pressure XRD).", "Measured on CuMoO4 (α, P-1): bulk modulus 67 GPa (second-order Birch-Murnaghan fit, B' fixed at 4, high-pressure powder XRD)."], "ground_state": {"method": "r²SCAN", "program": "dft", "energy_above_hull_meV_per_atom": 10, "band_gap_eV": 1.21, "magnetic_order": "ferrimagnetic", "kind_of_order_is_decided_in_this_method": false}, "notes_on_the_results": {"notes": ["With 2% less and more volume (steps of 0.02 in ln V), and the shape and atoms relaxed, in the same magnetic order, the pressure changes by +1.01 and −0.90 GPa, which is a bulk modulus of 47.7 GPa. Each 1% of volume changes a by −0.04%, b by 0.45% and c by 0.50%, and the angles too.", "The r²SCAN gap changes by −84 meV when squeezed and by +95 meV when stretched. Those make no single slope. The squeezed side alone gives a dE/d ln V of 4.21 eV and the stretched side 4.77, and neither counts as a result.", "The least direct gap changes by −82 meV when squeezed and by +78 meV when stretched, so its dE/d ln V is 3.98 eV and its dE/dP is −83.4 meV per GPa.", "The integral of the spin density's size, which is 0.16 μB per atom, changes by −0.21% when squeezed and by +0.12% when stretched, so d ln m/d ln V is 0.08. The net moment doesn't change.", "The remaining notes are on the crystal's structure and ground state.", "The crystal lies 10 meV per atom above another structure of this formula, a measured one (COD 1535336) in space group P-1 too but with its atoms arranged differently.", "The magnetic order is undecided, since the lowest states are too close to rank with confidence.", "Without a U, the gap in r²SCAN of a compound with moments on an open d shell can be several times too narrow."]}, "run_times": {"this_property": ["r²SCAN relaxation in a fixed cell, 11 runs (36 atoms, 84 k-points, spin-polarised): from 2.2 min (4 steps) to 4.0 min (8 steps) on 16 vCPUs (AMD EPYC), summing to 33 min.", "r²SCAN single point with band energies, 3 runs (36 atoms, 84 k-points, bands at 85 k-points, spin-polarised): 82 to 87 s each on 16 vCPUs (AMD EPYC), summing to 4.2 min.", "Together these used 9.8 vCPU-hours."]}}